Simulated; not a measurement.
{"formula": "LiAlSi2O6", "space_group": "C2/c", "property": "point defect", "of": {"defect": "Si vacancy"}, "method": {"name": "HSE06 supercell at one k-point, with the atoms held where r²SCAN left them after a search in PBEsol, and corrected for its size", "program": "VASP 6.6.1, with our DFT code for the band gap and the permittivities, and pydefect 0.10.1 for the correction", "known_error": "This sort of defect wasn't checked systematically, but donors' levels deeper than 0.1 eV were 0.3 eV from measured ones on average, and anion vacancies' 0.5 eV; it binds localised holes less deeply than our study in r²SCAN, by up to 2 eV in the widest gaps."}, "notes": ["Charges from +4 to −4 were calculated, in a supercell of 80 atoms whose images lie 9.5 Å apart. There, at one mean-value k-point, away from Γ, VASP relaxed 78 defect structures with PBEsol, and then, with r²SCAN, the best at each charge that the defect held. A relaxation stops, often at its first step in the second functional, once it is predicted to gain under 4 meV more in the first or 8 meV in the second, and that gain is counted. One that runs out of steps may have up to 50 meV left. The size correction (after Kumagai and Oba) uses a static permittivity of 7.0 to 13.4 by axis.", "The remaining notes are on the crystal's structure and ground state.", "The gap in r²SCAN is typically 20 to 30% too narrow, by our tests."], "caution": "Some of these results are doubtful; see the notes after them.", "structure": {"cell": {"a": 9.495, "b": 8.388, "c": 5.221, "beta": 110.42}, "sites": [["Li", "4e", 0, 0.2284, 0.25], ["Al", "4e", 0, 0.5929, 0.25], ["Si", "8f", 0.2061, 0.0937, 0.7416], ["O", "8f", 0.1095, 0.4171, 0.1416], ["O", "8f", 0.1348, 0.2673, 0.6997], ["O", "8f", 0.1441, 0.0158, 0.4367]], "relaxed_in": "r²SCAN", "starting_structure": "a measured one from the Crystallography Open Database"}, "values": {"host_band_gap_eV": 7.54, "stable_charges": [3, 2, 1, 0, -1, -2, -4], "further_charges_may_be_stable": true, "transition_levels": [{"charges": "+3/+2", "above_valence_band_eV": 0.7, "below_conduction_band_eV": 6.84}, {"charges": "+2/+1", "above_valence_band_eV": 1.69, "below_conduction_band_eV": 5.85}, {"charges": "+1/0", "above_valence_band_eV": 2.28, "below_conduction_band_eV": 5.26}, {"charges": "0/-1", "above_valence_band_eV": 2.33, "below_conduction_band_eV": 5.21}, {"charges": "-1/-2", "above_valence_band_eV": 2.92, "below_conduction_band_eV": 4.62}, {"charges": "-2/-4", "above_valence_band_eV": 3.11, "below_conduction_band_eV": 4.43}]}, "ground_state": {"method": "r²SCAN", "program": "our DFT code", "energy_above_hull_meV_per_atom": 7, "magnetic_order": "none"}, "notes_on_the_results": {"notes": ["VASP then ran HSE06 on eight of the defect's structures and on the perfect cell, with the atoms held. Those are the states that were stable in r²SCAN or might become so, and the hybrid hasn't tested any other charge. The valence-band top is the perfect cell's highest level, moved by r²SCAN's step from its k-point to the true top, and the gap of 7.5 eV is HSE06's by our DFT code.", "As the Fermi level rises through the gap, the defect's charge goes from +3 to +2, then +1, then 0, then −1, then −2, then −4. (+3/+2) lies 0.70 eV above the valence-band top and 6.84 eV below the conduction-band bottom. (+2/+1) lies 1.69 eV above the valence-band top and 5.85 eV below the conduction-band bottom. (+1/0) lies 2.28 eV above the valence-band top and 5.26 eV below the conduction-band bottom. (0/−1) lies 2.33 eV above the valence-band top and 5.21 eV below the conduction-band bottom. (−1/−2) lies 2.92 eV above the valence-band top and 4.62 eV below the conduction-band bottom. (−2/−4) lies 3.11 eV above the valence-band top and 4.43 eV below the conduction-band bottom. It takes more than one electron at once (negative U), and there the charge −3 lies 0.19 eV higher.", "Counting from the valence-band top, the study from r²SCAN's energies, in the same gap, has (+3/+2) at 0.84 eV; (+2/+1) at 1.38 eV; (+1/0) at 2.15 eV; (0/−3) unsettled at 2.62 eV; (−3/−4) at 3.99 eV. That study's energy at a charge of −3 isn't plain r²SCAN's, whose self-interaction tends to spread a carrier. The trapped hole's energy is taken from its orbital, as calculated in the same structure without that carrier.", "At a charge of −4, one Li atom nearby moves 2.8 Å, into the empty site, and then has 4 O at 1.82 to 1.85 Å. At a charge of −2, with two unpaired electrons and 80% of the atoms' spin on two O, one Li atom nearby moves 2.2 Å towards the site, and then has 4 O at 1.78 to 2.03 Å, while one other Li atom moves 1.4 Å towards the site. At a charge of −1, with one unpaired electron and 68% of the atoms' spin on one O, one O atom nearby moves 1.6 Å, and then has 1 O at 1.36 Å. At a charge of 0, with two unpaired electrons and 52% of the atoms' spin on one O, one O atom nearby moves 1.5 Å, into the empty site, and then has 1 O at 1.34 Å. At a charge of +1, with one unpaired electron and 81% of the atoms' spin on two O, one O atom nearby moves 1.7 Å, into the empty site, and then has 2 O at 1.38 to 1.47 Å.", "At a charge of +3, HSE06 leaves a force of 1.3 eV/Å, net of any in the perfect cell, on an atom, so that state might gain up to some tenths of an eV by relaxing. With self-interaction taken out, the study in r²SCAN traps a hole 3.99 eV from the valence-band top, at a charge of −3. Methods can differ by half an eV or more on such a carrier, even on one structure.", "At a charge of −2 at least one starting structure didn't settle, or rearranged the whole cell, and is left out. At a charge of −2 or above, the vacancy's holes can bond the anions around it in many ways. So further starting structures brought those anions together, or moved one towards the empty site. The most promising new structures, if any, were also relaxed in r²SCAN, and count where it finds them clearly lower. A still lower one isn't ruled out.", "Each charge's spin was chosen at a k-point that splits degenerate levels, and in PBEsol unless another came close there, so a higher one may be the true one. At a charge of −4 it has in effect become Li on Si's site beside a vacancy of Li. No barrier to that change was calculated, so a plain vacancy may persist, with other levels. Only the nearest neighbours are listed, so longer bonds may be left out.", "The study in r²SCAN has these doubts, which the hybrid hasn't tested. With the Fermi level at the conduction-band bottom, Al on Si's site and a distant vacancy of Al together cost 1.2 eV less, so there this vacancy may turn into such a pair.", "The charge 0 is stable by only 0.03 eV, which is within this method's error, so it may not be stable at all. In the study in r²SCAN, the last hole at a charge of +3 is bound hardly more deeply, if at all, than one that traps itself in the perfect crystal, which gains 1.02 eV with its self-interaction avoided. So it may belong or pass to the host, and that charge may not be stable. HSE06 often makes so wide a gap too narrow, by a few tenths of an eV or, in the widest, by over 2 eV, so levels may lie further from one edge or both than is given, and one just inside the true gap may be missed."]}, "run_times": {"this_property": ["Our DFT code, r²SCAN single point (20 atoms, 48 k-points): 7 s on 4 vCPUs (AMD EPYC).", "Our DFT code, HSE06 single point with band energies (20 atoms, 30 k-points, bands at 1 k-point): 32 s on 16 vCPUs (AMD EPYC).", "Our DFT code, r²SCAN single point with band energies (20 atoms, 96 k-points, bands at 4 k-points): 13 s on 4 vCPUs (AMD EPYC).", "Our DFT code, r²SCAN DFPT Γ-point phonons, permittivity and Born charges with their ground state (20 atoms, 48 k-points, further k-points of its own for the field's response): 26 s on 16 vCPUs (AMD EPYC).", "pydefect, finite-size charge corrections, 88 runs: 2 to 5 s each on 4 vCPUs, summing to 3.9 min.", "Its runs, timed or not, include those on the perfect crystal, and the semilocal search for the defect's structures."]}}